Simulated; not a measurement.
{"formula": "Y3Fe2Ir4", "space_group": "P-1", "property": "relaxed structure and formation energy", "method": {"name": "r²SCAN", "program": "dft", "known_error": "On magnetic metals in our tests, it missed measured formation enthalpies by 0.08 eV per atom and volumes by 2% on average. Its competing phases and elements may have used any of our builds. Put on one zero, their energies agreed within 0.13 meV per atom in nine of ten, but about one magnetic run in fifty ended in another state."}, "notes": ["A learned potential took the relaxation's first steps, and DFT finished it. No distortion of lower symmetry was looked for, except any that an order of spins or orbitals brings, so the crystal may be unstable against one.", "The values with spin–orbit coupling rest on a further run, with no atom moved and the spins started along c. All the others leave it out.", "The hull is built from a list of measured and predicted phases of these elements, in the same method. Most of those were relaxed by a learned potential and then loosely by DFT, which in a few left the potential's cell as it was.", "In our tests the cohesive energies of 22 transition metals missed by 0.4 eV per atom on average, and a compound carries its elements' errors in proportion.", "The states at the Fermi level are averaged over about 0.1 eV.", "A label such as Y1 counts that element's sites, in the structure's order.", "The formation energy is relative to hcp Y (ferromagnetic in r²SCAN, unlike the real metal; the moments lower that metal by about 40 meV per Y atom), ferromagnetic bcc Fe and fcc Ir.", "Our list of phases has no other structure of this formula, so none was compared.", "r²SCAN puts the magnetic metals Cr, Fe and Co too low in energy beside many of their compounds, so one that has been made can seem unstable, most of all where that element is among its competing phases. In our tests, the formation energies of CoSb, Co₂P, Zr₂Co, HfCo₂, FeGe, FeSi and Cr₃Si lay about 0.1 to 0.2 eV per atom above measured ones, but those of Pt's alloys with Cr or Fe (CrPt₃, FePt, FePt₃ and Fe₃Pt) lay about as far below.", "r²SCAN can give a metal moments that are too large, or that the real one lacks, and can choose the wrong order."], "caution": "Some of these results are doubtful; see the notes after them.", "values": {"formation_energy_eV_per_atom": -0.707, "energy_above_hull_meV_per_atom": 5, "cohesive_energy_eV_per_atom": 6.28, "band_gap_eV": 0.0, "states_at_fermi_level_per_eV_per_atom": 0.57, "unenhanced_sommerfeld_coefficient_mJ_per_K2_per_mol_of_atoms": 1.35, "density_g_per_cm3": 12.13, "volume_Å3_per_atom": 17.45, "magnetic_order": "ferrimagnetic", "kind_of_order_is_decided_in_this_method": false, "net_moment_μB_per_formula_unit": 0.16, "formation_energy_with_spin_orbit_eV_per_atom": -0.708, "band_gap_with_spin_orbit_eV": 0.0, "states_at_fermi_level_with_spin_orbit_per_eV_per_atom": 0.61, "dimensions_of_bonding": 3, "is_polar": false, "nearest_neighbours_Å": {"Fe–Ir": 2.55, "Fe–Fe": 2.56, "Y–Ir": 2.95}, "neighbours": {"Y1": "8 Ir at 2.95 to 3.18 Å, 4 Y at 3.10 to 3.34 Å and 4 Fe at 3.14 to 3.22 Å", "Y2": "9 Ir at 2.98 to 3.17 Å, 4 Y at 3.10 to 3.29 Å and 3 Fe (1 at 3.17 and 2 at 3.19 Å)", "Y3": "7 Ir at 2.96 to 3.18 Å, 5 Fe at 2.99 to 3.26 Å and 4 Y (1 at 3.10, 1 at 3.24 and 2 at 3.34 Å)", "Fe1 and Fe2": "2 Fe at 2.56 Å, 4 Ir at 2.58 to 2.71 Å and 6 Y at 2.99 to 3.26 Å [icosahedron]", "Fe3": "6 Ir at 2.55 to 2.61 Å and 6 Y (1 at 3.14, 2 at 3.17 and 3 at 3.19 Å) [icosahedron]", "Ir1": "4 Fe (2 at 2.59 and 2 at 2.71 Å), 2 Ir at 2.77 Å and 6 Y (2 at 3.04, 2 at 3.07 and 2 at 3.12 Å) [icosahedron]", "Ir2, Ir3 and Ir5": "2 Fe at 2.55 to 2.59 Å, 4 Ir at 2.71 to 2.75 Å and 6 Y at 2.95 to 3.17 Å [icosahedron]", "Ir4": "3 Fe (1 at 2.58, 1 at 2.60 and 1 at 2.61 Å), 3 Ir (1 at 2.74, 1 at 2.75 and 1 at 2.77 Å) and 6 Y at 2.96 to 3.18 Å [icosahedron]"}, "lowest_mixture_of_other_formulas": [{"formula": "Y2FeIr3", "space_group": "R-3m", "share_of_atoms": 0.778, "formation_energy_eV_per_atom": -0.772, "structure_is_by_analogy": true}, {"formula": "Y4Ir3", "space_group": "R-3m", "share_of_atoms": 0.13, "formation_energy_eV_per_atom": -0.859, "structure_is_from": "Alexandria"}, {"formula": "Fe", "share_of_atoms": 0.093}], "energy_above_that_mixture_meV_per_atom": 5}, "structure": {"cell": {"a": 5.121, "b": 5.171, "c": 13.26, "alpha": 86.78, "beta": 88.28, "gamma": 63.65}, "sites": [["Y", "2i", 0.1514, 0.1726, 0.2108], ["Y", "2i", 0.1658, 0.1716, 0.458], ["Y", "2i", 0.4906, 0.5072, 0.126], ["Fe", "1a", 0, 0, 0], ["Fe", "1d", 0.5, 0, 0], ["Fe", "2i", 0.3452, 0.3282, 0.6664], ["Ir", "1c", 0, 0.5, 0], ["Ir", "1h", 0.5, 0.5, 0.5], ["Ir", "2i", 0.1558, 0.6732, 0.3315], ["Ir", "2i", 0.1914, 0.1504, 0.8361], ["Ir", "2i", 0.3424, 0.8277, 0.6672]], "relaxed_in": "r²SCAN", "before_relaxation": {"source": "a guess, made by putting other elements into another crystal's structure, and relaxing or resizing it with learned potentials", "space_group": "P-1", "cell": {"a": 5.12, "b": 5.188, "c": 13.24, "alpha": 87.16, "beta": 88.48, "gamma": 63.29}, "sites": [["Y", "2i", 0.1504, 0.1735, 0.2119], ["Y", "2i", 0.1648, 0.1706, 0.4586], ["Y", "2i", 0.4886, 0.5072, 0.1279], ["Fe", "1a", 0, 0, 0], ["Fe", "1d", 0.5, 0, 0], ["Fe", "2i", 0.3442, 0.3272, 0.6671], ["Ir", "1c", 0, 0.5, 0], ["Ir", "1h", 0.5, 0.5, 0.5], ["Ir", "2i", 0.1545, 0.6727, 0.3321], ["Ir", "2i", 0.1941, 0.1488, 0.837], ["Ir", "2i", 0.3429, 0.8288, 0.6661]]}}, "notes_on_the_results": {"notes": ["The relaxed crystal is itself among the listed phases, one built by analogy with a form of Y₃Fe₂Ru₄.", "The magnetic order is undecided, since the lowest states are too close to rank with confidence."]}, "run_times": {"relaxation_and_ground_state": ["The learned potential PET-OMat, first guess at the structure, which DFT may not use (18 atoms): 8 s on 4 vCPUs (Intel Xeon).", "r²SCAN single point, 30 runs: from 11 s (18 atoms, 168 k-points, light settings) to 2.4 min (36 atoms, 96 k-points, spin-polarised, light settings) on 16 vCPUs, summing to 28 min.", "r²SCAN relaxation, 2 runs (18 atoms, 140 k-points, spin-polarised, 5 steps): 41 to 45 s each on 16 vCPUs (AMD EPYC).", "r²SCAN single point with band energies (18 atoms, 288 k-points, bands at 410 k-points, spin-polarised): 2.1 min on 16 vCPUs (AMD EPYC).", "r²SCAN single point with density of states (18 atoms, 60 k-points, 480-point k-mesh for the density of states, spin-polarised): 60 s on 16 vCPUs (Intel Xeon).", "r²SCAN+SOC single point with density of states (18 atoms, 60 k-points, 480-point k-mesh for the density of states): 3.7 min on 16 vCPUs (AMD EPYC).", "Together these used 9.7 vCPU-hours."]}}